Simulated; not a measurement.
{"formula": "Ge8Te7Se", "space_group": "R3m", "property": "point defect", "of": {"defect": "Te vacancy", "site": ["Te", "9b", 0.1666, 0.8334, 0.5991]}, "method": {"name": "DD-RSH-CAM supercell at one k-point, with the atoms held where r²SCAN+rVV10 left them after a search in PBEsol, and corrected for its size", "program": "VASP 6.6.1, with our DFT code for the band gap and the permittivities, and pydefect 0.10.1 for the correction", "known_error": "Seven anion vacancies' levels were 0.2 eV from measured ones on average."}, "notes": ["Those differ slightly, which adds to the error of any difference between the runs, and can by itself fail a check."], "caution": "Some of these results are doubtful; see the notes after them.", "structure": {"cell": {"a": 8.284, "c": 21.624}, "sites": [["Ge", "3a", 0, 0, 0], ["Ge", "3a", 0, 0, 0.4993], ["Ge", "9b", 0.1585, 0.8415, 0.8318], ["Ge", "9b", 0.1654, 0.8346, 0.334], ["Te", "3a", 0, 0, 0.2663], ["Te", "9b", 0.1665, 0.8335, 0.0991], ["Te", "9b", 0.1666, 0.8334, 0.5991], ["Se", "3a", 0, 0, 0.7716]], "relaxed_in": "r²SCAN+rVV10", "starting_structure": "an ordered model of a disordered alloy, made by putting other elements into a structure from the Materials Project or the Crystallography Open Database and relaxing it with the learned potential PET-OMat"}, "values": {"host_band_gap_eV": 0.46, "stable_charges": [0], "further_charges_may_be_stable": true, "transition_levels": []}, "ground_state": {"method": "r²SCAN+rVV10", "program": "our DFT code", "energy_above_hull_meV_per_atom": 37, "magnetic_order": "none"}, "notes_on_the_results": {"notes": ["Charges from +2 to 0 were calculated, in a supercell of 64 atoms whose images lie 12.0 Å apart. There, at one mean-value k-point, away from Γ, VASP relaxed nine defect structures with PBEsol, and then, with r²SCAN+rVV10, the best at each charge that the defect held. A relaxation stops, often at its first step in the second functional, once it is predicted to gain under 4 meV more in the first or 8 meV in the second, and that gain is counted. One that runs out of steps may have up to 50 meV left. The size correction (after Kumagai and Oba) uses a static permittivity of 32 to 88 by axis, from our DFT code's perturbation theory with r²SCAN. That functional gives this crystal a direct gap of only 0.50 eV, so the permittivity is a rough one, from a coarse k-mesh that avoids the points of high symmetry. Of three sites it is on the one that is lowest at a charge of +2, by 0.07 and 0.20 eV in PBEsol. Its other charges were started only there, and on another site its levels may differ.", "VASP then ran DD-RSH-CAM on three of the defect's structures and on the perfect cell, with the atoms held. Those are the states that were stable in r²SCAN or might become so, and the hybrid hasn't tested any other charge. The valence-band top is the perfect cell's highest level, moved by r²SCAN's step from its k-point to the true top, and the gap of 0.5 eV is DD-RSH-CAM's by our DFT code. These values leave out spin–orbit coupling, which narrows the ground state's gap by 0.08 eV. DD-RSH-CAM's share of exact exchange falls from 100% at short range to 3% at long range, which is the inverse of the crystal's electronic permittivity, and is half way between at 0.4 Å.", "The defect seems to be neutral at every Fermi level, with no level found in the gap. No positive state was found to be stable in the gap (though +2 misses by under 0.01 eV). No negative state was found to be stable in the gap.", "Counting from the valence-band top, the study from r²SCAN+rVV10's energies, in HSE06's gap of 0.6 eV, has no level in the gap.", "At a charge of 0, its 6 nearest Ge (at first 2.80 to 3.22 Å away) move by up to 0.2 Å outwards and 0.8 Å inwards.", "No run was made at a negative charge, since the search stops where PBEsol shows no level of the defect's own for more electrons, so such a state isn't ruled out. Not every starting structure settled in the search for a distortion that traps an electron at a charge of +2, so a lower state at a charge of +1 may have been missed.", "The study in r²SCAN has these doubts, which the hybrid hasn't tested. A separate search, for the crystal's doping limits, found this defect lower, with a formation energy at the valence-band top of 1.73 eV at a charge of −2 and 2.22 eV at −3, though perhaps on another site. So a stable charge or a level may be missing or wrong here.", "The remaining notes are on the crystal's structure and ground state.", "In r²SCAN+rVV10, a gap as narrow as this crystal's is often half the real one, or less."]}, "run_times": {"this_property": ["Our DFT code, r²SCAN DFPT permittivity and Born charges with their ground state (16 atoms, 98 k-points, 9×9×9 k-mesh for the density and further k-points of its own for the field's response): 27 s on one H100 GPU.", "Our DFT code, RPA@r²SCAN dielectric matrix at one q-point with its ground state (16 atoms, 1 k-point, 1,787 empty bands, 150 eV screening cutoff): 36 s on 16 vCPUs (AMD EPYC).", "Our DFT code, DD-RSH-CAM single point (16 atoms, 50 k-points): 3.1 min on 16 vCPUs (AMD EPYC).", "Our DFT code, DD-RSH-CAM's screened stand-in single point with band energies (16 atoms, 50 k-points, bands at 3 k-points): 3.9 min on 16 vCPUs (AMD EPYC).", "Our DFT code, r²SCAN single point (16 atoms, 3×3×3 k-mesh): 13 s on 4 vCPUs (Intel Xeon 6975P-C).", "Our DFT code, r²SCAN single point (16 atoms, 98 k-points): 8 s on 16 vCPUs (AMD EPYC).", "Our DFT code, r²SCAN single point with band energies (16 atoms, 4×4×4 k-mesh, bands at 51 k-points): 17 s on 16 vCPUs (AMD EPYC).", "Our DFT code, r²SCAN single point with band energies, 4 runs (16 atoms, 4×4×4 k-mesh): from 19 s (bands at 4 k-points) to 55 s (bands at 25 k-points) on 4 vCPUs (Intel Xeon), summing to 2.6 min.", "Our DFT code, HSE06 single point with band energies (16 atoms, 50 k-points, bands at 3 k-points): 10 min on 16 vCPUs (Intel Xeon).", "Our DFT code, r²SCAN DFPT permittivity and Born charges with their ground state (16 atoms, 25 k-points): 45 min on 4 vCPUs (Intel Xeon Platinum 8488C).", "Our DFT code, r²SCAN DFPT Γ-point phonons with their ground state (16 atoms, 25 k-points): 39 min on 16 vCPUs (Intel Xeon).", "pydefect, finite-size charge corrections, 10 runs: 2 s each on 4 vCPUs, summing to 20 s.", "Its runs, timed or not, include those on the perfect crystal, and the semilocal search for the defect's structures."]}}